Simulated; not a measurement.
{"formula": "Ta3Mn2Rh", "space_group": "P4/mmm", "property": "optical response and colour of a metal", "method": {"name": "r²SCAN", "program": "dft", "known_error": "In our tests on 21 metals, its reflectance near 633 nm missed the measured one by 4 percentage points in the median, but by 19 to 28 in copper, TiN and AuAl₂, and in an earlier test by 38 in VN."}, "notes": ["The spectrum is that of independent particles, without local fields or spin–orbit coupling. The free electrons' damping isn't calculated, but taken as 0.1 eV. The transitions between bands are smeared by 0.1 eV, and their lifetimes, which would smooth peaks and dips, are left out.", "A reflectance is a flat surface's at normal incidence, and the colour is that of its mirror reflection in daylight. They and ε are means over polarisations. The film is free-standing and has that mean ε, and the sunlight is AM1.5G. The sphere is far smaller than the wavelength, and a value for a range is a mean over photon energy. The dip is the lowest clear local minimum from 390 to 750 nm, and its place is only rough.", "These are the figures of the magnetic order that is given, and can change much with that order. The plasma energy and colour can be far off if the moments are false.", "The lowest plasmon is taken as the first energy at which ε₁ rises through zero with an ε₂ under 2, or under 5 if that zero is sharp. The strongest peak of energy loss can lie far higher. Over 8 eV ε₁ often grazes zero, so the plasmon can be many eV wide, and another zero could have counted. Its energy hasn't been tested against measurement."], "caution": "The crystal's structure or ground state is in some doubt; see the notes after the results.", "values": {"unscreened_plasma_energy_of_free_electrons_eV": 3.67, "least_unscreened_plasma_energy_over_polarisations_eV": 2.3, "polarisation_of_plasmon_and_onset": "across c", "lowest_plasmon_eV": 16.71, "interband_onset_eV": null, "reflectance_percent": {"450 nm": 55, "550 nm": 55, "633 nm": 55, "650 nm": 55}, "permittivity_at_633_nm": {"ε1": 10, "ε2": 28}, "dip_in_reflectance": {"wavelength_nm": 730, "reflectance_percent": 53}, "interband_ε2": {"0.5 eV": 81, "0.75 eV": 45, "1 eV": 40, "1.25 eV": 31, "1.5 eV": 27, "2 eV": 28, "3 eV": 25, "5 eV": 15}, "colour_CIELAB": {"L*": 79, "a*": 0, "b*": 0, "C*": 0}, "sunlight_absorbed_by_an_opaque_piece_percent": 42, "daylight_through_a_10_nm_film_percent": 16, "width_of_hyperbolic_range_eV": 0.0, "absorption_of_a_small_sphere_in_water_um2_per_um3": {"400 to 700 nm": 8.7, "700 to 1350 nm": 4.3}, "mean_interband_ε2_from_800_to_2500_nm": 41}, "structure": {"cell": {"a": 3.013, "c": 9.718}, "sites": [["Ta", "1a", 0, 0, 0], ["Ta", "2g", 0, 0, 0.3153], ["Mn", "2h", 0.5, 0.5, 0.1586], ["Rh", "1d", 0.5, 0.5, 0.5]], "relaxed_in": "r²SCAN", "starting_structure": "a calculated one from the Alexandria database"}, "ground_state": {"method": "r²SCAN", "program": "dft", "energy_above_hull_meV_per_atom": 95, "magnetic_order": "antiferromagnetic"}, "notes_on_the_results": {"notes": ["The free electrons' plasma energy is 3.67 eV (4.2 across c and 2.3 along c). The plasmon is given for light polarised across c, where the crystal conducts best. That polarisation's ε₁ first rises through zero at 0.83 eV, but with an ε₂ of 47 that is too damped to count as a plasmon. The lowest zero that is sharp, or has little loss, is the plasmon at 16.71 eV.", "For light polarised across c, the ε₂ of the transitions between bands is already over 1 at 0.3 eV, the lowest energy that is looked at, so no onset is given. A clear window, in which it stays under 1 just above the plasmon, is looked for only where the plasmon lies under 5 eV.", "At 633 nm, depending on the polarisation, it reflects 57% across c and 51% along c, a contrast of 6 points.", "The absorption of a small sphere of it in water has no strong, clear peak between 0.5 and 5 eV, but rises to 36 μm² per μm³ by 5 eV. The sphere's plasmon needs ε₁ near −3.5 and a small ε₂.", "From 1.00 eV to 1.23 eV, ε₁ is negative for one polarisation and positive for another, and that is the widest of several such stretches. But to count as hyperbolic it has to be larger in size than ε₂ in both, and no such range is 0.05 eV wide. Within that stretch it comes nearest at 1.08 eV, where ε is −3.4 + 41i across c and 5.6 + 28i along c.", "The remaining notes are on the crystal's structure and ground state.", "DFT often gives a metal weak moments that the real one lacks, so this one's may not be real."]}, "run_times": {"this_property": ["r²SCAN single point with independent-particle optics (12 atoms, 512 k-points, 128-point k-mesh for the optics, 204 bands, k·p interpolation between the k-points, spin-polarised): 99 s on 16 vCPUs (AMD EPYC)."]}}